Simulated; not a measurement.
{"formula": "C6H4ClCu2N5", "space_group": "Cc", "property": "orbital make-up of the electronic states", "method": {"name": "r²SCAN+rVV10, with Löwdin's projections of the states", "program": "our DFT code", "known_error": "In our tests on 61 crystals, our DFT code and VASP agreed within 0.05 eV on a centre and 1 point on a share nine times in ten, but another choice of orbitals often changes a share by 10 to 60% of itself, and typically moves a centre by 0.1 eV, or by 0.3 for an early metal's d and 0.7 for a metal's p."}, "notes": ["Our DFT code projects the states on free atoms' orbitals, made orthogonal by Löwdin's method, and our own script averages over energy, so counts and shares are approximate.", "A shell's centre is the mean energy of the middle 80% of its filled states, over all its element's atoms, and its marks are the means around their 10% and 90% points. Its count includes its share of the bonds, so a formally empty shell has one too.", "What a shell has below the lowest energy that is counted, as in the 2s bands of N, O and F, is left out, so its count can be short.", "Energies are from the valence-band top, and states are counted down to −12 eV. A shell may have gaps between its marks, so its centre is a mean and needn't be a level. Weight in a distant band can pull a mark far out, and the centre too.", "The shares of the highest filled and the lowest empty state are means over any states that are degenerate with them. Those within 0.3 eV can differ, since a flatter band nearby can outweigh that state.", "The rest of the states lies in shells that aren't named, such as most elements' outer s, or in no orbital, as between the atoms. Most metals' empty p shells aren't projected on, so their neighbours' counts and shares take in part of that weight.", "The remaining notes are on the crystal's structure and ground state.", "r²SCAN binds monovalent Cu in halides too weakly against divalent Cu and the metal, by 0.3 to 0.5 eV for each Cu atom in our tests against measurement. So it makes the real CuCl, CuBr and CuI unstable, and halides with less Cu too stable.", "r²SCAN+rVV10 puts Cu's and Ag's filled d levels too high, so such a compound's gap is typically 0.6 to 1.1 eV too narrow, and can close."], "caution": "The crystal's structure or ground state is in some doubt; see the notes after the results.", "structure": {"cell": {"a": 19.553, "b": 3.513, "c": 11.466, "beta": 102.85}, "sites": [["Cu", "4a", 0, -0.0065, 0], ["Cu", "4a", 0.0946, 0.1666, 0.3139], ["C", "4a", 0.2098, 0.0634, 0.2103], ["C", "4a", 0.2408, 0.3329, 0.3982], ["C", "4a", 0.277, 0.1069, 0.1939], ["C", "4a", 0.3099, 0.378, 0.3897], ["C", "4a", 0.3285, 0.2734, 0.2835], ["C", "4a", 0.3961, 0.3547, 0.2563], ["N", "4a", 0.1907, 0.1827, 0.3103], ["N", "4a", 0.4033, 0.3359, 0.143], ["N", "4a", 0.4555, 0.4804, 0.3289], ["N", "4a", 0.4675, 0.4541, 0.1449], ["N", "4a", 0.4998, 0.4603, 0.7565], ["H", "4a", 0.169, 0.0656, 0.6423], ["H", "4a", 0.2231, 0.4288, 0.4765], ["H", "4a", 0.2898, 0.0153, 0.1112], ["H", "4a", 0.347, 0.5072, 0.4633], ["Cl", "4a", 0.0857, 0.5085, 0.5003]], "relaxed_in": "r²SCAN+rVV10", "starting_structure": "a measured one from the Crystallography Open Database"}, "values": {"filled_shells": {"Cu 3d": {"electrons_per_atom": 9.7, "centre_eV": -0.96, "lower_mark_eV": -2.9, "upper_mark_eV": -0.2}, "C 2p": {"electrons_per_atom": 2.4, "centre_eV": -6.11, "lower_mark_eV": -9.6, "upper_mark_eV": -2.8}, "N 2p": {"electrons_per_atom": 3.1, "centre_eV": -5.78, "lower_mark_eV": -9.7, "upper_mark_eV": -2.7}, "H 1s": {"electrons_per_atom": 0.6, "centre_eV": -7.1, "lower_mark_eV": -9.9, "upper_mark_eV": -4.8}, "Cl 3p": {"electrons_per_atom": 5.7, "centre_eV": -3.48, "lower_mark_eV": -4.7, "upper_mark_eV": -0.6}}, "shares_within_0.3_eV_of_the_valence_band_top_percent": {"Cu 3d": 74, "Cl 3p": 13, "N 2p": 6, "C 2p": 1, "the rest": 6}, "shares_within_0.3_eV_of_the_conduction_band_bottom_percent": {"C 2p": 51, "N 2p": 39, "Cu 3d": 4, "Cl 3p": 1, "the rest": 5}, "shares_of_the_highest_filled_state_percent": {"Cu 3d": 69, "Cl 3p": 18, "N 2p": 6, "C 2p": 1, "the rest": 5}, "shares_of_the_lowest_empty_state_percent": {"C 2p": 48, "N 2p": 39, "Cu 3d": 5, "Cl 3p": 1, "the rest": 7}}, "ground_state": {"method": "r²SCAN+rVV10", "program": "our DFT code", "energy_above_hull_meV_per_atom": 270, "magnetic_order": "none"}, "notes_on_the_results": {"notes": ["The remaining notes are on the crystal's structure and ground state.", "Its volume ends 6% smaller than in the measured structure from which it began."]}, "run_times": {"this_property": ["Our DFT code, r²SCAN+rVV10 single point with density of states (36 atoms, 147 k-points, 1,280-point k-mesh for the density of states): 4.6 min on 16 vCPUs (AMD EPYC)."]}}